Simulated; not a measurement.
{"formula": "Hg3TeS2", "space_group": "Cc", "property": "point defect", "of": {"defect": "Te vacancy"}, "method": {"name": "HSE06 supercell at one k-point, with the atoms held where r²SCAN+rVV10 left them after a search in PBEsol, and corrected for its size", "program": "VASP 6.6.1, with our DFT code for the band gap and the permittivities, and pydefect 0.10.1 for the correction", "known_error": "Seven anion vacancies' levels were 0.5 eV from measured ones on average; those tests had no host whose gap r²SCAN closes."}, "caution": "Some of these results are doubtful; see the notes after them.", "values": {"host_band_gap_eV": 0.12, "stable_charges": [2, 1, 0], "further_charges_may_be_stable": true, "transition_levels": [{"charges": "+2/+1", "above_valence_band_eV": 0.11, "below_conduction_band_eV": 0.01, "kind": "shallow donor"}, {"charges": "+1/0", "above_valence_band_eV": 0.12, "below_conduction_band_eV": 0.0, "kind": "shallow donor"}]}, "structure": {"cell": {"a": 7.459, "b": 12.968, "c": 7.46, "beta": 109.43}, "sites": [["Hg", "4a", 0, 0.0798, 0], ["Hg", "4a", 0.0254, 0.2373, 0.5075], ["Hg", "4a", 0.0299, 0.3971, 0.0336], ["Te", "4a", 0.3967, 0.0842, 0.1377], ["S", "4a", 0.3907, 0.2595, 0.6401], ["S", "4a", 0.392, 0.4174, 0.1359]], "relaxed_in": "r²SCAN+rVV10", "starting_structure": "a calculated one from the Alexandria database"}, "ground_state": {"method": "r²SCAN+rVV10", "program": "our DFT code", "energy_above_hull_meV_per_atom": 43, "magnetic_order": "none"}, "notes_on_the_results": {"notes": ["Charges from +2 to 0 were calculated, in a supercell of 48 atoms whose images lie 11.4 Å apart. There, at one mean-value k-point, away from Γ, VASP relaxed eight defect structures with PBEsol, and then, with r²SCAN+rVV10, the best at each charge that the defect held. A relaxation stops, often at its first step in the second functional, once it is predicted to gain under 4 meV more in the first or 8 meV in the second, and that gain is counted. One that runs out of steps may have up to 50 meV left. The size correction (after Kumagai and Oba) uses a static permittivity taken as 22. In our DFT code's perturbation theory with r²SCAN a polar vibration is too near zero in frequency to fix the permittivity, and that vibration is taken as real and very soft. That functional gives this crystal next to no gap, so the permittivity is a rough one, from a coarse k-mesh that avoids the points of high symmetry.", "VASP then ran HSE06 on two of the defect's structures and on the perfect cell, with the atoms held. Those are the states that were stable in r²SCAN or might become so, and the hybrid hasn't tested any other charge. The valence-band top is the perfect cell's highest level, moved by r²SCAN's step from its k-point to the true top, and the gap of 0.1 eV is HSE06's by our DFT code. Spin–orbit coupling is left out, and may narrow that gap by up to a few tenths of an eV.", "As the Fermi level rises through the gap, the defect's charge goes from +2 to +1, then 0. (+2/+1) is shallow: no deeper state of its electron was found, and a hydrogen-like model with a calculated band mass of 0.098 free-electron masses binds it by roughly 0.011 eV. (+1/0) is shallow: no deeper state of its electron was found, and a hydrogen-like model with a calculated band mass of 0.098 free-electron masses binds it by under 0.01 eV. No negative state was found to be stable in the gap.", "Counting from the valence-band top, the study from r²SCAN+rVV10's energies, in the same gap, has (+2/+1) shallow, about 0.011 eV from the conduction-band bottom by a hydrogen-like model; (+1/0) shallow, under 0.01 eV from the conduction-band bottom by a hydrogen-like model.", "At a charge of +2, its 4 nearest Hg (at first 2.79 to 2.83 Å away) move about 0.55 Å outwards.", "In HSE06 some of the charge is in a band at a charge of +1, so that state is left out.", "No run was made at a negative charge, since the search stops where PBEsol shows no level of the defect's own for more electrons, so such a state isn't ruled out.", "These further numbers aren't settled. A state at a charge of +1 isn't counted, since some of the charge is in a band. If it is counted, then by HSE06's own states, at +2 and +1, (+2/+1) lies 1.01 eV inside the conduction band. The energy of so spread an electron depends on the cell. At its one k-point, the perfect crystal's lowest empty level lies 1.31 eV above the conduction-band bottom, and the electron gains up to 0.10 eV by exchange with itself.", "With so narrow a gap in r²SCAN the bands are far from parabolic, so the band mass is rough, and so is a shallow level's depth.", "A shallow level's depth isn't the hybrid's own, since the model takes its mass and permittivity from the study in r²SCAN. The level (+2/+1) lies so near the valence-band top that the charge +2 may not be stable.", "In r²SCAN+rVV10 the crystal's bands meet or nearly do, so its step to the valence-band top is rough.", "The remaining notes are on the crystal's structure and ground state.", "The ground state's bands, in r²SCAN+rVV10, touch or overlap only slightly, and that functional can close a real gap."]}, "run_times": {"this_property": ["Our DFT code, r²SCAN single point, 2 runs (12 atoms): 14 s (3×3×3 k-mesh) and 5.9 min (288 k-points) on 4 vCPUs.", "Our DFT code, r²SCAN single point with band energies (12 atoms, 135 k-points, bands at 211 k-points): 4 s on one H100 GPU.", "Our DFT code, r²SCAN single point with band energies, 3 runs (12 atoms): from 24 s (135 k-points, bands at 16 k-points) to 31 s (135 k-points, bands at 15 k-points) on 4 vCPUs, summing to 82 s.", "Our DFT code, HSE06 single point with band energies, 2 runs (12 atoms, 60 k-points): 86 s (bands at 5 k-points) and 2.5 min (bands at 1 k-point) on 32 vCPUs.", "Our DFT code, r²SCAN DFPT permittivity and Born charges with their ground state (12 atoms, 3×3×3 k-mesh): 10 min on 4 vCPUs (Intel Xeon 6975P-C).", "Our DFT code, r²SCAN DFPT Γ-point phonons with their ground state (12 atoms, 3×3×3 k-mesh): 84 min on 4 vCPUs (AMD EPYC).", "pydefect, finite-size charge corrections, 8 runs: 2 to 3 s each on 4 vCPUs, summing to 19 s.", "Its runs, timed or not, include those on the perfect crystal, and the semilocal search for the defect's structures."]}}